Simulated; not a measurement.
{"molecule": "AlHCl2", "what": "The cross section and rate for the ionisation of dichlorohydridoaluminium by electrons, with its polarisability, in the gas", "formula": "HAlCl2", "about": "Each species is calculated as one molecule in vacuum, in its lowest form found. Molecules are chosen to fill series, and some have never been made.", "series": ["The ions of MHCl2, in the gas", "The ions of AlCl2X, in the gas", "The ions of AlHX2, in the gas", "The ions of AlH₃₋ₙClₙ, in the gas", "The ions of AlHClₙ, in the gas"], "method": {"structure": "The lowest form found of the neutral, a singlet, from starts that the learned potential OrbMol-v2 proposed. It was relaxed in ωB97X-D3(BJ), in PySCF.", "cross_section": "The binary-encounter-Bethe (BEB) model of Kim and Rudd (Phys. Rev. A 50, 3954), a formula with no fitted constant, on the binding and kinetic energies of Hartree–Fock orbitals from PySCF 2.15.1. Those are in def2-TZVP. The level with the largest share (96%) of the orbital that ωB97X-D3(BJ)'s ion lacks is moved to ωB97M-V's vertical ionisation energy, as is any that lies above that, and the others keep Hartree–Fock's energies, which are often too deep. The rates depend strongly on those levels, so they're rougher than the peak. It's the total over all the ions that a collision gives, but leaves out excitation followed by autoionisation. Orbitals of like energies are listed together. Atoms beyond Ne have that basis uncontracted, and SBKJC core potentials, after Huo and Kim (Chem. Phys. Lett. 319, 576). Ionisation from those cores is left out.", "on_G₀W₀'s_levels": "The same sum, on ωB97X-D3(BJ)'s orbitals in that basis, with their binding energies from PySCF's G₀W₀ (density-fitted, by analytic continuation), and with no level moved. Each estimates a band of the photoelectron spectrum, without spin–orbit coupling, though beyond about 20 eV a real band often breaks up into satellites. Levels that DFT puts deeper than 40 eV only keep DFT's energies, and are marked so. A level's make-up is Löwdin's, in the free atoms' orbitals.", "dipole_and_polarisability": "ωB97M-V without its VV10 term, in PySCF, with all electrons in x2c-TZVPPall and diffuse functions. The polarisability is the electronic part alone, from the dipole in small static fields."}, "checks_against_measurements": ["On 13 measured peak cross sections of main-group molecules (etchants, CO2 and halides of Si, Ga, Ge and Sn), BEB on Hartree–Fock's levels is off by a mean of 1.54 Å² (20.6%), and it misses the limits that were set beforehand (20% in values, 50% in their differences, and 85% of those with the right sign). Its mean signed error is -9.8%, and its largest is 3.71 Å². Its differences between related molecules are 38% off, and 10 of the 11 that are clearly not zero have the right sign. On those 13, BEB on G₀W₀'s levels is off by 22.7%, and misses the limits too. On 7 more (alcohols, oxides of nitrogen and C2H2), which are too few to judge, the two are off by 12.5% and 20.6%, or 16.1% and 19.5% with a rough value for SiMe4.", "The rates, and the cross sections away from the peak, aren't checked.", "On 240 measured photoelectron bands up to 20 eV, of 50 small closed-shell molecules with no metal (matched in order), G₀W₀ is off by a mean of 0.24 eV (1.6%) and at most 1.0 eV, which passes the limit of 3% that was set beforehand. On 58 measured first bands of closed shells, many with heavy atoms, G₀W₀ is off by a mean of 0.15 eV (1.3%) and at most 0.5 eV, which passes the limit of 3% that was set beforehand. Radicals' aren't checked.", "On 16 measured polarisabilities (of hydrides, halides, three metallocenes and OsO4), ωB97M-V is off by a mean of 0.31 Å³ (3.6%), which passes the limit of 6% that was set beforehand, as do its trends. It had no case like this one, so this counts as unchecked."], "vertical_ionisation_energy_eV": {"ωB97M-V": 11.84, "PBE0-D3(BJ)": 11.48, "r²SCAN-D4": 11.26, "B2GP-PLYP-D3(BJ)": 11.79, "CCSD(T)": 12.02}, "Hartree–Fock_orbitals_[binding_eV,kinetic_eV,electrons]": [[12.6, 19.9, 2, "moved to the ionisation energy"], [12.8, 23.2, 4], [13.4, 21.0, 2], [14.0, 17.3, 2], [14.4, 22.7, 2], [16.5, 16.2, 2], [29.7, 14.2, 4]], "BEB_cross_section_Å²": {"12 eV": 0.017, "15 eV": 0.994, "20 eV": 3.47, "30 eV": 6.57, "50 eV": 8.87, "70 eV": 9.17, "100 eV": 8.71, "200 eV": 6.62, "500 eV": 3.74, "1000 eV": 2.23}, "its_peak": {"eV": 67, "Å²": 9.18}, "BEB_rate_coefficient_for_Maxwellian_electrons_m³_per_s": {"kT = 2 eV": {"value": 1.3e-16, "with_the_methods'_highest_and_lowest_ionisation_energies": [1.2e-16, 1.5e-16]}, "kT = 3 eV": {"value": 1.4e-15, "with_the_methods'_highest_and_lowest_ionisation_energies": [1.4e-15, 1.6e-15]}, "kT = 5 eV": {"value": 1.1e-14, "with_the_methods'_highest_and_lowest_ionisation_energies": [1.1e-14, 1.2e-14]}, "kT = 10 eV": {"value": 6.4e-14, "with_the_methods'_highest_and_lowest_ionisation_energies": [6.3e-14, 6.6e-14]}}, "on_G₀W₀'s_levels": {"G₀W₀_levels_[binding_eV,kinetic_eV,electrons,make-up]": [[12.2, 20.4, 2, "63% Cl 3p, 30% H 1s"], [12.3, 23.4, 4, "98% Cl 3p"], [12.9, 20.9, 2, "88% Cl 3p"], [13.4, 17.2, 2, "57% Cl 3p, 20% H 1s"], [13.8, 22.8, 2, "91% Cl 3p"], [15.7, 15.8, 2, "55% Cl 3p, 24% Al 3s"], [25.3, 14.3, 4, "85% Cl 3s"]], "BEB_cross_section_Å²": {"15 eV": 1.23, "20 eV": 3.88, "30 eV": 7.21, "50 eV": 9.59, "70 eV": 9.86, "100 eV": 9.31, "200 eV": 7.03, "500 eV": 3.96, "1000 eV": 2.35}, "its_peak": {"eV": 65, "Å²": 9.88}, "BEB_rate_coefficient_for_Maxwellian_electrons_m³_per_s": {"kT = 2 eV": 1.5e-16, "kT = 3 eV": 1.6e-15, "kT = 5 eV": 1.3e-14, "kT = 10 eV": 7e-14}, "agreement": "Its first level, at 12.14 eV, is 2% above ωB97M-V's vertical ionisation energy without its spin–orbit shift. Its peak is 8% above that on Hartree–Fock's levels, and its rate at kT = 3 eV is 16% above theirs."}, "in_ωB97M-V": {"dipole_moment_D": 1.08, "mean_polarisability_Å³": 7.86}, "atoms_in_ωB97X-D3(BJ)_Å": "Al 0.000 0.000 0.000; H 0.319 0.927 -1.213; Cl 1.423 -0.385 1.467; Cl -1.863 -0.901 0.209", "run_times": ["ωB97X-D3(BJ) relaxations of a neutral species, with its vibrations, and its single points in four functionals and with spin–orbit coupling, and its ions at that structure, its Hartree–Fock orbitals and its dipole in small fields, in PySCF (4 atoms): 107 s on 4 vCPUs (Intel Xeon).", "ωB97X-D3(BJ) single points of a neutral and its cation, with the neutral's Hartree–Fock orbitals and G0W0 levels, in PySCF (4 atoms): 25 s on 4 vCPUs (Intel Xeon)."]}